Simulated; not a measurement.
{"material": "Fm-3m HfC(100) on C2/m TaTe₂(20-1)", "family": "joints between two conductors", "design": {"substrate": "TaTe2", "film": "HfC", "fit": 1}, "method": "One abrupt interface between two stoichiometric slabs in vacuum, at 0 K, with the film strained to the substrate. Indices are on the axes of each space group's standard setting. Each crystal was relaxed beforehand in r²SCAN+rVV10 in VASP. The learned potential PET-MAD ranked its faces and endings, and with D3 chose the arrangement, and but for magnetic metals and some other magnets set the film's thinning and inner displacements and each slab's far face, which DFT holds as they are. r²SCAN+rVV10 in our DFT code (PAW, 480 eV, dipole correction) relaxed up to 6 Å on each side of the interface, and the same atoms of each slab alone, for up to three pairs of endings. The values are those of the pair with the highest work of separation less the cost of its two cuts, which is the potential's less what the bare slabs gain in DFT.", "check_against_measurements": {"summary": "The works were compared with published values for 30 pairs. The 6 pairs of solid elements, whose values rest on estimated surface energies, were 0.27 J/m² off (root mean square), but the 24 of a metal on a carbide, nitride or boride, mostly measured as liquid drops and then raised by 28% (the median by which the solid metals' calculated surface energies exceed their liquids' measured surface tensions), were 1.3 J/m² too high on average, and their differences hardly beat predicting none (1.15 against 1.26 J/m²). The work functions of 41 faces, nearly all of elements, were 0.31 eV off, and 0.11 eV too low on average. Works between other compounds, and the distance, are unchecked. About a fifth of the library was added after this comparison: most of its magnets, ordered alloys and semimetals, every crystal of over 24 atoms, and those with Pr, Nd or a noble gas.", "properties": {"work of separation": {"bar": "missed, with an error in a change of 1.18 J/m², against a bar of 0.45 and 1.44 for predicting no change", "least_change_taken_as_resolved": "1.45 J/m²"}, "contact potential": {"bar": "missed, with an error in a change of 0.41 eV, against a bar of 0.30 and 0.82 for predicting no change", "least_change_taken_as_resolved": "0.45 eV"}}}, "warnings": ["Nothing tests how far the two crystals would react in time, or whether this interface could be grown. Other faces, endings or oxygen contents can give very different values."], "substrate": {"formula": "TaTe2", "space_group": "C2/m", "lattice_lengths_A": [14.91, 3.671, 9.456], "face": "(20-1)", "cells_in_the_ending": 1, "outer_planes_before_relaxing": "Te₂, Te at 0.6 Å, Ta₃ at 2.0 Å", "on_the_relaxed_bare_face": "each element's outermost atom lies at a depth of 0.0 Å for Te and 2.0 Å for Ta", "bare_work_function_eV": 4.98}, "film": {"formula": "HfC", "space_group": "Fm-3m", "lattice_lengths_A": [4.632, 4.632, 4.632], "face": "(100)", "cells_in_the_ending": 1, "outer_planes_before_relaxing": "HfC, HfC at 2.3 Å", "on_the_relaxed_bare_face": "each element's outermost atom lies at a depth of 0.0 Å for C and 0.1 Å for Hf", "note": "The lattice lengths are the unstrained crystal's, and the bare levels the strained film's.", "bare_work_function_eV": 4.15}, "fit": "13 cells of HfC(100) on 4 of TaTe₂(20-1), with [01-3] along [010], in 142.1 Å² and 202 atoms; the film is strained by +4.9% and −2.9% in the plane and −0.2% along its normal", "values": {"work_of_separation_J_per_m2": 0.74, "shortest_distance_across_A": 2.94, "contact_potential_eV": -0.83}, "standard_errors": {}, "definitions": {"work_of_separation_J_per_m2": "The energy to part the interface into two relaxed slabs, with the film still strained.", "shortest_distance_across_A": "The shortest distance between an atom of the substrate and one of the film.", "contact_potential_eV": "The film's work function less the substrate's, on the bare faces that join."}, "search": ["the learned potential PET-MAD, with D3's dispersion, relaxed 32 placings, and has a work of separation of 0.91 J/m² for this one", "TaTe₂ ends, before relaxing and in one cell of its face, in Te₂, Te at 0.6 Å, Ta₃ at 2.0 Å", "HfC ends, before relaxing and in one cell of its face, in HfC, HfC at 2.3 Å"], "other_endings": [], "bonding": "shortest distance across 2.94 Å (Hf–Te, the film's atom first); contacts within 1.17 times their covalent radii and 0.7 Å of both atoms' shortest: Hf–Te 8.4 per nm² at 2.94–3.63 Å", "structure": {"cell_A": [[-7.342, 0.0, 0.0], [0.0, -19.352, 0.0], [0.0, 0.0, 35.84]], "symbols": "Te Te Te Ta Ta Ta Te Te Te Te Te Te Ta Ta Ta Te Te Te Te Te Te Ta Ta Ta Te Te Te Te Te Te Ta Ta Ta Te Te Te Te Te Te Ta Ta Ta Te Te Te Te Te Te Ta Ta Ta Te Te Te Te Te Te Ta Ta Ta Te Te Te Te Te Te Ta Ta Ta Te Te Te Hf C Hf C Hf C Hf C Hf C Hf C Hf C Hf C Hf C Hf C Hf C Hf C Hf C Hf C Hf C Hf C Hf C Hf C Hf C Hf C Hf C Hf C Hf C Hf C Hf C Hf C Hf C Hf C Hf C Hf C Hf C Hf C Hf C Hf C Hf C Hf C Hf C Hf C Hf C Hf C Hf C Hf C Hf C Hf C Hf C Hf C Hf C Hf C Hf C Hf C Hf C Hf C Hf C Hf C Hf C Hf C Hf C Hf C Hf C Hf C Hf C Hf C Hf C Hf C Hf C", "substrate_atoms": 72, "positions_from_the_learned_potential_A": [[-1.84, -1.12, 6.51], [-3.68, -4.2, 6.55], [-1.85, -7.53, 7.01], [-3.68, -0.44, 8.43], [-1.84, -3.22, 8.48], [-3.68, -5.98, 8.54], [-3.68, -8.56, 9.92], [-3.68, -2.24, 10.4], [-1.84, -5.3, 10.45], [-1.84, -7.58, 13.34], [-1.81, -0.88, 13.55], [-3.7, -4.32, 13.72], [-3.58, -6.79, 15.31], [-5.83, -9.68, 15.3], [-1.97, -2.86, 15.29], [-1.81, -5.34, 16.88], [-3.71, -8.78, 17.07], [-3.69, -2.05, 17.24], [-0.01, -10.79, 6.51], [-1.84, -13.87, 6.55], [-0.01, -17.2, 7.01], [-1.84, -10.11, 8.43], [-0.01, -12.89, 8.48], [-1.84, -15.66, 8.54], [-1.85, -18.23, 9.92], [-1.84, -11.92, 10.4], [-0.01, -14.97, 10.45], [-7.33, -17.22, 13.41], [-0.02, -10.68, 13.23], [-1.85, -14.0, 13.74], [-1.9, -16.49, 15.27], [-3.92, -19.32, 15.31], [-0.11, -12.43, 15.27], [-0.02, -15.02, 16.81], [-1.82, -18.41, 17.09], [-1.82, -11.7, 17.24], [-5.51, -1.12, 6.51], [-0.01, -4.2, 6.55], [-5.52, -7.53, 7.01], [-0.0, -0.44, 8.43], [-5.52, -3.22, 8.48], [-0.01, -5.98, 8.54], [-0.01, -8.56, 9.92], [-0.01, -2.24, 10.4], [-5.51, -5.3, 10.45], [-5.5, -7.56, 13.43], [-5.52, -0.98, 13.27], [-0.0, -4.31, 13.88], [-0.05, -6.87, 15.26], [-1.6, -9.65, 15.29], [-5.41, -2.75, 15.29], [-5.51, -5.31, 16.84], [-0.01, -8.61, 17.3], [-7.31, -2.08, 17.12], [-3.68, -10.79, 6.51], [-5.51, -13.87, 6.55], [-3.68, -17.2, 7.01], [-5.51, -10.11, 8.43], [-3.68, -12.89, 8.48], [-5.51, -15.66, 8.54], [-5.52, -18.23, 9.92], [-5.51, -11.92, 10.4], [-3.68, -14.97, 10.45], [-3.68, -17.27, 13.34], [-3.7, -10.56, 13.5], [-5.52, -13.98, 13.87], [-5.44, -16.52, 15.28], [-7.02, -19.26, 15.34], [-3.57, -12.49, 15.3], [-3.66, -14.97, 16.87], [-5.44, -18.24, 17.34], [-5.54, -11.84, 17.14], [-2.72, -6.78, 29.25], [-4.98, -7.52, 29.33], [-4.98, -7.52, 27.01], [-2.72, -6.78, 27.06], [-2.72, -6.78, 24.74], [-4.98, -7.52, 24.74], [-4.98, -7.51, 22.45], [-2.72, -6.78, 22.41], [-2.71, -6.77, 20.19], [-4.98, -7.52, 20.17], [-4.41, -9.75, 29.25], [-6.67, -10.5, 29.33], [-6.67, -10.5, 27.01], [-4.42, -9.76, 27.06], [-4.41, -9.76, 24.74], [-6.67, -10.5, 24.74], [-6.67, -10.5, 22.45], [-4.41, -9.75, 22.41], [-4.4, -9.74, 20.18], [-6.68, -10.5, 20.18], [-7.24, -8.27, 29.25], [-2.16, -9.01, 29.33], [-2.15, -9.01, 27.01], [-7.24, -8.27, 27.06], [-7.24, -8.27, 24.74], [-2.15, -9.01, 24.74], [-2.15, -9.01, 22.46], [-7.24, -8.27, 22.44], [-7.24, -8.26, 20.2], [-2.15, -9.01, 20.18], [-3.28, -14.22, 29.25], [-5.55, -14.97, 29.33], [-5.54, -14.96, 27.01], [-3.29, -14.22, 27.06], [-3.28, -14.22, 24.74], [-5.54, -14.96, 24.74], [-5.54, -14.96, 22.44], [-3.29, -14.23, 22.4], [-3.29, -14.24, 20.15], [-5.55, -14.96, 20.16], [-6.11, -12.73, 29.25], [-1.03, -13.48, 29.33], [-1.02, -13.48, 27.01], [-6.11, -12.73, 27.06], [-6.11, -12.73, 24.74], [-1.02, -13.48, 24.74], [-1.03, -13.48, 22.44], [-6.11, -12.73, 22.41], [-6.1, -12.71, 20.17], [-1.03, -13.48, 20.16], [-1.59, -11.24, 29.25], [-3.85, -11.99, 29.33], [-3.85, -11.99, 27.01], [-1.59, -11.24, 27.06], [-1.59, -11.24, 24.74], [-3.85, -11.99, 24.74], [-3.85, -11.99, 22.45], [-1.59, -11.25, 22.43], [-1.59, -11.25, 20.2], [-3.85, -11.98, 20.17], [-4.98, -17.2, 29.25], [-7.24, -17.94, 29.33], [-7.24, -17.94, 27.01], [-4.98, -17.2, 27.06], [-4.98, -17.2, 24.74], [-7.24, -17.94, 24.74], [-7.24, -17.94, 22.44], [-4.98, -17.2, 22.42], [-4.98, -17.21, 20.18], [-7.26, -17.94, 20.17], [-0.46, -15.71, 29.25], [-2.72, -16.45, 29.33], [-2.72, -16.45, 27.01], [-0.46, -15.71, 27.06], [-0.46, -15.71, 24.74], [-2.72, -16.45, 24.74], [-2.72, -16.45, 22.44], [-0.46, -15.71, 22.4], [-0.45, -15.69, 20.14], [-2.73, -16.46, 20.16], [-3.85, -2.31, 29.25], [-6.11, -3.06, 29.33], [-6.11, -3.06, 27.01], [-3.85, -2.31, 27.06], [-3.85, -2.31, 24.74], [-6.11, -3.06, 24.74], [-6.1, -3.06, 22.45], [-3.85, -2.31, 22.44], [-3.85, -2.3, 20.2], [-6.1, -3.06, 20.18], [-6.67, -0.82, 29.25], [-1.59, -1.57, 29.33], [-1.59, -1.57, 27.01], [-6.68, -0.82, 27.06], [-6.67, -0.82, 24.74], [-1.59, -1.57, 24.74], [-1.59, -1.56, 22.46], [-6.68, -0.83, 22.41], [-6.69, -0.84, 20.19], [-1.6, -1.57, 20.19], [-2.15, -18.69, 29.25], [-4.42, -0.08, 29.33], [-4.41, -0.08, 27.01], [-2.16, -18.69, 27.06], [-2.15, -18.69, 24.74], [-4.41, -0.08, 24.74], [-4.41, -0.08, 22.46], [-2.15, -18.68, 22.43], [-2.15, -18.68, 20.18], [-4.41, -0.09, 20.2], [-5.54, -5.29, 29.25], [-0.46, -6.03, 29.33], [-0.46, -6.03, 27.01], [-5.55, -5.29, 27.06], [-5.54, -5.29, 24.74], [-0.46, -6.03, 24.74], [-0.45, -6.03, 22.45], [-5.54, -5.29, 22.41], [-5.54, -5.28, 20.12], [-0.46, -6.03, 20.18], [-1.03, -3.8, 29.25], [-3.29, -4.55, 29.33], [-3.28, -4.54, 27.01], [-1.03, -3.8, 27.06], [-1.02, -3.8, 24.74], [-3.28, -4.54, 24.74], [-3.29, -4.55, 22.45], [-1.03, -3.8, 22.41], [-1.03, -3.81, 20.19], [-3.29, -4.54, 20.17]], "relaxed_positions_A": [[-1.84, -1.12, 6.51], [-3.68, -4.2, 6.55], [-1.85, -7.53, 7.01], [-3.68, -0.44, 8.43], [-1.84, -3.22, 8.48], [-3.68, -5.98, 8.54], [-3.68, -8.56, 9.92], [-3.68, -2.24, 10.4], [-1.84, -5.3, 10.45], [-1.85, -7.65, 13.3], [-1.84, -0.98, 13.51], [-3.67, -4.35, 13.8], [-3.69, -6.87, 15.24], [-5.88, -9.75, 15.24], [-1.81, -2.88, 15.33], [-1.84, -5.43, 16.79], [-3.71, -8.83, 17.01], [-3.7, -2.11, 17.17], [-0.01, -10.79, 6.51], [-1.84, -13.87, 6.55], [-0.01, -17.2, 7.01], [-1.84, -10.11, 8.43], [-0.01, -12.89, 8.48], [-1.84, -15.66, 8.54], [-1.85, -18.23, 9.92], [-1.84, -11.92, 10.4], [-0.01, -14.97, 10.45], [-7.35, -17.35, 13.29], [-0.03, -10.8, 13.16], [-1.87, -14.04, 13.75], [-1.86, -16.55, 15.19], [-4.02, -19.38, 15.25], [-0.03, -12.53, 15.23], [-0.04, -15.08, 16.78], [-1.86, -18.44, 17.03], [-1.84, -11.76, 17.15], [-5.51, -1.12, 6.51], [-0.01, -4.2, 6.55], [-5.52, -7.53, 7.01], [-0.0, -0.44, 8.43], [-5.52, -3.22, 8.48], [-0.01, -5.98, 8.54], [-0.01, -8.56, 9.92], [-0.01, -2.24, 10.4], [-5.51, -5.3, 10.45], [-5.52, -7.66, 13.32], [-5.52, -1.13, 13.2], [-0.01, -4.38, 13.78], [-0.02, -6.91, 15.2], [-1.52, -9.72, 15.22], [-5.53, -2.84, 15.27], [-5.53, -5.38, 16.81], [-0.02, -8.61, 17.26], [-7.3, -2.07, 17.22], [-3.68, -10.79, 6.51], [-5.51, -13.87, 6.55], [-3.68, -17.2, 7.01], [-5.51, -10.11, 8.43], [-3.68, -12.89, 8.48], [-5.51, -15.66, 8.54], [-5.52, -18.23, 9.92], [-5.51, -11.92, 10.4], [-3.68, -14.97, 10.45], [-3.7, -17.35, 13.29], [-3.7, -10.65, 13.45], [-5.53, -14.05, 13.73], [-5.54, -16.56, 15.19], [-7.01, -19.37, 15.27], [-3.71, -12.55, 15.27], [-3.67, -15.05, 16.76], [-5.47, -18.22, 17.29], [-5.57, -11.85, 17.17], [-2.68, -6.84, 29.24], [-4.94, -7.58, 29.31], [-4.93, -7.58, 26.99], [-2.68, -6.84, 27.04], [-2.68, -6.84, 24.72], [-4.93, -7.58, 24.72], [-4.93, -7.58, 22.42], [-2.67, -6.83, 22.4], [-2.66, -6.82, 20.17], [-4.93, -7.57, 20.15], [-4.37, -9.81, 29.24], [-6.63, -10.56, 29.31], [-6.63, -10.56, 26.99], [-4.37, -9.81, 27.04], [-4.37, -9.81, 24.72], [-6.63, -10.56, 24.72], [-6.63, -10.56, 22.43], [-4.36, -9.81, 22.41], [-4.34, -9.78, 20.16], [-6.63, -10.55, 20.17], [-7.19, -8.32, 29.24], [-2.11, -9.07, 29.31], [-2.11, -9.07, 26.99], [-7.2, -8.33, 27.04], [-7.19, -8.33, 24.72], [-2.11, -9.07, 24.72], [-2.11, -9.07, 22.43], [-7.19, -8.32, 22.43], [-7.19, -8.33, 20.18], [-2.11, -9.07, 20.17], [-3.24, -14.28, 29.24], [-5.5, -15.02, 29.31], [-5.5, -15.02, 26.99], [-3.24, -14.28, 27.04], [-3.24, -14.28, 24.72], [-5.5, -15.02, 24.72], [-5.5, -15.02, 22.42], [-3.24, -14.29, 22.4], [-3.25, -14.31, 20.14], [-5.5, -15.03, 20.14], [-6.07, -12.79, 29.24], [-0.98, -13.54, 29.31], [-0.98, -13.53, 26.99], [-6.07, -12.79, 27.04], [-6.06, -12.79, 24.72], [-0.98, -13.53, 24.72], [-0.98, -13.54, 22.42], [-6.06, -12.79, 22.41], [-6.05, -12.77, 20.16], [-0.98, -13.54, 20.14], [-1.55, -11.3, 29.24], [-3.81, -12.05, 29.31], [-3.8, -12.05, 26.99], [-1.55, -11.3, 27.04], [-1.55, -11.3, 24.72], [-3.8, -12.05, 24.72], [-3.8, -12.05, 22.42], [-1.55, -11.31, 22.42], [-1.55, -11.32, 20.17], [-3.8, -12.05, 20.16], [-4.94, -17.26, 29.24], [-7.2, -18.0, 29.31], [-7.19, -18.0, 26.99], [-4.94, -17.26, 27.04], [-4.93, -17.26, 24.72], [-7.19, -18.0, 24.72], [-7.19, -18.0, 22.42], [-4.94, -17.26, 22.41], [-4.94, -17.27, 20.16], [-7.22, -18.01, 20.15], [-0.42, -15.77, 29.24], [-2.68, -16.51, 29.31], [-2.67, -16.51, 26.99], [-0.42, -15.77, 27.04], [-0.42, -15.77, 24.72], [-2.68, -16.51, 24.72], [-2.67, -16.51, 22.42], [-0.41, -15.77, 22.4], [-0.4, -15.74, 20.12], [-2.68, -16.52, 20.14], [-3.81, -2.37, 29.24], [-6.07, -3.12, 29.31], [-6.06, -3.11, 26.99], [-3.81, -2.37, 27.04], [-3.81, -2.37, 24.72], [-6.06, -3.11, 24.72], [-6.06, -3.12, 22.43], [-3.81, -2.37, 22.43], [-3.8, -2.36, 20.18], [-6.07, -3.13, 20.16], [-6.63, -0.88, 29.24], [-1.55, -1.63, 29.31], [-1.54, -1.63, 26.99], [-6.63, -0.88, 27.04], [-6.63, -0.88, 24.72], [-1.55, -1.63, 24.72], [-1.55, -1.62, 22.43], [-6.63, -0.89, 22.41], [-6.64, -0.91, 20.18], [-1.56, -1.64, 20.17], [-2.11, -18.74, 29.24], [-4.37, -0.14, 29.31], [-4.37, -0.14, 26.99], [-2.11, -18.75, 27.04], [-2.11, -18.75, 24.72], [-4.37, -0.14, 24.72], [-4.37, -0.14, 22.43], [-2.11, -18.74, 22.42], [-2.1, -18.73, 20.15], [-4.38, -0.15, 20.17], [-5.5, -5.35, 29.24], [-0.42, -6.09, 29.31], [-0.42, -6.09, 26.99], [-5.5, -5.35, 27.04], [-5.5, -5.35, 24.72], [-0.42, -6.09, 24.72], [-0.41, -6.09, 22.43], [-5.5, -5.35, 22.41], [-5.5, -5.35, 20.12], [-0.41, -6.09, 20.16], [-0.98, -3.86, 29.24], [-3.24, -4.6, 29.31], [-3.24, -4.6, 26.99], [-0.98, -3.86, 27.04], [-0.98, -3.86, 24.72], [-3.24, -4.6, 24.72], [-3.25, -4.61, 22.43], [-0.98, -3.86, 22.41], [-0.99, -3.87, 20.19], [-3.24, -4.6, 20.15]], "largest_force_eV_per_A": 0.033}, "run_times": ["structure search with the learned potential PET-MAD and D3 (202 atoms): 158 s on 16 vCPUs (Intel Xeon).", "r²SCAN+rVV10 relaxation of a slab in our DFT code, 3 runs (72 to 202 atoms): 205 to 1,954 s each on 16 vCPUs (AMD EPYC, Intel Xeon).", "r²SCAN+rVV10 single point of a slab in our DFT code, 3 runs (72 to 202 atoms): 66 to 516 s each on 16 vCPUs (AMD EPYC, Intel Xeon)."]}